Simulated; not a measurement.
{"formula": "TlGaI4", "space_group": "P2_1/c", "property": "orbital make-up of the electronic states", "method": {"name": "r²SCAN+rVV10, with Löwdin's projections of the states", "program": "our DFT code", "known_error": "In our tests on 61 crystals, our DFT code and VASP agreed within 0.05 eV on a centre and 1 point on a share nine times in ten, but another choice of orbitals often changes a share by 10 to 60% of itself, and typically moves a centre by 0.1 eV, or by 0.3 for an early metal's d and 0.7 for a metal's p."}, "notes": ["Our DFT code projects the states on free atoms' orbitals, made orthogonal by Löwdin's method, and our own script averages over energy, so counts and shares are approximate.", "A shell's centre is the mean energy of the middle 80% of its filled states, over all its element's atoms, and its marks are the means around their 10% and 90% points. Its count includes its share of the bonds, so a formally empty shell has one too.", "Energies are from the valence-band top, and states are counted down to −17 eV. A shell may have gaps between its marks, so its centre is a mean and needn't be a level. Weight in a distant band can pull a mark far out, and the centre too.", "The shares of the highest filled and the lowest empty state are means over any states that are degenerate with them. Those within 0.3 eV can differ, since a flatter band nearby can outweigh that state.", "The rest of the states lies in shells that aren't named, such as most elements' outer s, or in no orbital, as between the atoms.", "These states are calculated without spin–orbit coupling, which would split I 5p and Tl 6p.", "The remaining notes are on the crystal's structure and ground state.", "Without spin–orbit coupling, the gap in r²SCAN+rVV10 of a halide of Tl or Pb is typically about 10% too narrow.", "With spin–orbit coupling a gap in r²SCAN+rVV10 is usually too narrow, so it needn't be nearer the real one than the gap without."], "caution": "The crystal's structure or ground state is in some doubt; see the notes after the results.", "values": {"filled_shells": {"Tl 6s": {"electrons_per_atom": 2.0, "centre_eV": -3.77, "lower_mark_eV": -4.6, "upper_mark_eV": -0.5}, "Tl 6p": {"electrons_per_atom": 0.9, "centre_eV": null, "lower_mark_eV": null, "upper_mark_eV": -0.9}, "Ga 4s": {"electrons_per_atom": 1.1, "centre_eV": -6.79, "lower_mark_eV": -12.4, "upper_mark_eV": -5.3}, "Ga 4p": {"electrons_per_atom": 1.8, "centre_eV": null, "lower_mark_eV": null, "upper_mark_eV": -1.9}, "I 5p": {"electrons_per_atom": 5.2, "centre_eV": -1.41, "lower_mark_eV": -3.6, "upper_mark_eV": -0.3}}, "shares_within_0.3_eV_of_the_valence_band_top_percent": {"I 5p": 91, "Tl 6s": 7, "the rest": 1}, "shares_within_0.3_eV_of_the_conduction_band_bottom_percent": {"I 5p": 46, "Ga 4s": 40, "Tl 6p": 5, "Ga 4p": 1, "the rest": 8}, "shares_of_the_highest_filled_state_percent": {"I 5p": 94, "Tl 6s": 5, "the rest": 1}, "shares_of_the_lowest_empty_state_percent": {"I 5p": 45, "Ga 4s": 39, "Tl 6p": 6, "the rest": 9}}, "structure": {"cell": {"a": 7.943, "b": 7.779, "c": 15.937, "beta": 96.55}, "sites": [["Tl", "4e", 0.2416, 0.009, 0.1402], ["Ga", "4e", 0.2575, 0.14, 0.8608], ["I", "4e", 0.0786, 0.2311, 0.4696], ["I", "4e", 0.073, 0.1023, 0.7189], ["I", "4e", 0.3621, 0.657, 0.4131], ["I", "4e", 0.4953, 0.1462, 0.3389]], "relaxed_in": "r²SCAN+rVV10", "starting_structure": "a calculated one from the Materials Project"}, "ground_state": {"method": "r²SCAN+rVV10", "program": "our DFT code", "energy_above_hull_meV_per_atom": 0, "magnetic_order": "none"}, "notes_on_the_results": {"notes": ["Part of Tl 6p lies far down, among the s bands, which pull its lower mark down to −12.0 eV, and can pull its centre too, which comes out at −3.14 eV, so neither is given as a value.", "Part of Ga 4p lies far down, among the s bands, which pull its lower mark down to −11.8 eV, and can pull its centre too, which comes out at −5.14 eV, so neither is given as a value.", "The remaining notes are on the crystal's structure and ground state.", "Learned potentials relaxed some other structures of this formula and put them higher, and DFT didn't calculate them, so one may still be lower.", "The ground state's band edges weren't searched for again with spin–orbit coupling, so its gap with that may be too wide."]}, "run_times": {"this_property": ["Our DFT code, r²SCAN+rVV10 single point with density of states (24 atoms, 48 k-points, 196-point k-mesh for the density of states): 2.7 min on 16 vCPUs (AMD EPYC)."]}}